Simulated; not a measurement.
{"step": "CH3CH(CH3)NCCHNC(C)CH3* → CH3CH(CH3)NCCHN* + CH3CC*", "face": "CoAl(110)", "about": "Part of a network of reactions for the thermal atomic layer deposition of CoAl on itself. The slab was cut from the crystal at rev-vdW-DF2's lattice (a = 2.839 Å), and is 6.2 Å thick, with its lowest 50% of atoms held and Al and Co outermost. It's the face that NiAl and RhAl have lowest in rev-vdW-DF2, and its surface energy is 5% above that of CoAl's own lowest, (210), at the middle of the film's range of chemical potentials. In rev-vdW-DF2's tests of this slab with Cl, CO and an adatom, a finer k-mesh than the energies' moved an energy of adsorption by up to 0.02 eV (0.8%), a wider cell (where the site was the same) by 0.006 eV (0.3%), and more held layers by 0.04 eV (1.9%), where the percentages are of those energies' mean size. The clean slab has no moment in rev-vdW-DF2, but r²SCAN+rVV10 has a magnetic state that is 41 meV an atom lower, which isn't used.", "method": "Plane-wave PAW DFT in our DFT code. rev-vdW-DF2 made the structures and vibrations, from starts that learned potentials proposed, and r²SCAN+rVV10, optB88-vdW and RPBE are single points on those structures. optB88-vdW is close kin to rev-vdW-DF2, so their agreement shows little, and RPBE has no dispersion, so it binds large fragments too weakly. A star marks what is adsorbed. Each fragment is alone in its cell on a clean face, where a film that grows is crowded and rough. Energies are electronic, with no zero-point energy unless they say so. The slab is Al56Co56, with its lowest 56 atoms held, in a cell of 1.60 nm² by 25 Å, with a dipole correction. Its k-mesh is 2×2 shifted for structures and 2×2 shifted for energies, which are extrapolated from a Gaussian smearing of 0.2 eV. Each energy had a search for lower electronic states. rev-vdW-DF2's also tested for a magnet, and the other methods have spin only where it found one. Wavenumbers are with the slab held still, so by the reduced mass the stretch of a bond to one of its atoms is too low, by up to about half where that atom is much the lighter. Reactants and products are each at their lowest found, and apart, from runs that aren't among those timed here. Atoms count as bonded within 1.22 times the sum of their covalent radii plus 0.1 Å, and hollows of different stacking aren't told apart.", "search": "The learned potential PET-MAD began 18 scans and 40 guesses with the bonds half made, and refined the lowest, which it also tried at 24 other places. Another learned potential climbed from 32 copies of the lowest tops. DFT tried 2 of the lowest paths, and a lower one may exist. Moves between sites and conformers are taken to be faster than the step. One calculator jumped between all these structures, which is the likely cause of any warning on its trajectory's energy.", "known_errors": ["Against 15 barriers of small molecules on Ru, Rh, Ir and NiAl, derived from measurements (three are those of functionals that match molecular beams, one of them RPBE), the mean absolute error was 0.41 eV (46% of the mean size) in rev-vdW-DF2, 0.50 (55%) in r²SCAN+rVV10, 0.35 (39%) in optB88-vdW and 0.16 (18%) in RPBE. On average rev-vdW-DF2 put the 7 from the gas 0.56 eV (77%) too low, the 5 splittings on the surface 0.29 eV (31%) too low and the 3 recombinations 0.28 eV (22%) too high. In rev-vdW-DF2, 29 differences between them of over 0.2 eV (0.87 on average) were 58% off, and 86% had the right sign. So rev-vdW-DF2 missed our pass mark (0.2 eV and 25%, with differences under 50% off and 85% right in sign). RPBE met it. Trends between faces are barely tested. No measured case had a halogen, a precursor or a large ligand, or was on Mo or a silicide.", "A random 162 steps were searched again on PET-MAD alone, about three times as hard and from another seed. In rev-vdW-DF2 its top was over 0.1 eV lower (about 14% of a typical barrier) in 24, and that much higher in 11. Only 10 of the lower ones were converged saddles that lead to the products, and those were at most 0.5 eV lower.", "As a test of the program alone, VASP made r²SCAN+rVV10 single points on the same structures for 1099 steps of smaller fragments without spin. Its barriers differed from our DFT code's by a mean 0.004 eV (0.6% of their mean size), and by at most 0.03."], "outcome": "The top is a saddle that was converged on DFT's forces, with a negative curvature along its mode. DFT relaxations from its two sides gave the structures before and after it. Those could stop at 0.05 eV/Å, so either may be a shelf and no true minimum.", "top_above_the_reactants_eV": {"rev-vdW-DF2": 0.82, "r²SCAN+rVV10": 0.73, "optB88-vdW": 0.85, "RPBE": 0.91, "range": "0.18 eV, 22% of their mean size (0.12 eV without RPBE)"}, "reaction_energy_eV": {"rev-vdW-DF2": 0.05, "r²SCAN+rVV10": -0.24, "optB88-vdW": 0.03, "RPBE": -0.12, "range": "0.29 eV, 264% of their mean size (0.29 eV without RPBE)", "signs": "differ"}, "rates": {"about": "By transition-state theory, at kT/h over the highest in free energy of the top and the two sides, with no tunnelling, diffusion or count of equivalent paths. Where two fragments meet, a constant is per site, and is to be multiplied by both coverages. The adsorbate's atoms vibrate harmonically on a rigid slab, with imaginary modes and those under 50 cm⁻¹ raised to that, which understates the entropy of what is loosely bound.", "°C": [200, 300, 400], "forward": {"rev-vdW-DF2_zero_point_change_to_the_top_eV": -0.07, "rev-vdW-DF2_prefactor_over_the_top_at_300_°C_per_s": "1.7e+13", "log10_rate_constant_per_s": {"rev-vdW-DF2": [5.1, 6.6, 7.6], "r²SCAN+rVV10": [6.2, 7.5, 8.4], "optB88-vdW": [4.9, 6.4, 7.5], "RPBE": [4.2, 5.9, 7.0], "range": [2.0, 1.6, 1.4], "range_without_RPBE": [1.3, 1.1, 0.9]}}, "backward": {"rev-vdW-DF2_zero_point_change_to_the_top_eV": -0.02, "rev-vdW-DF2_prefactor_over_the_top_at_300_°C_per_s": "1.7e+12", "log10_rate_constant_per_s": {"rev-vdW-DF2": [4.2, 5.6, 6.6], "r²SCAN+rVV10": [2.2, 3.9, 5.2], "optB88-vdW": [3.7, 5.2, 6.2], "RPBE": [1.5, 3.4, 4.7], "range": [2.7, 2.2, 1.9], "range_without_RPBE": [2.0, 1.7, 1.4]}}}, "in_rev-vdW-DF2": {"apart": {"CH3CH(CH3)NCCHNC(C)CH3*": "C to 1 Al and 2 Co (×2); C to 1 Co; N to 1 Al; C to 1 Al; N to 1 Al and 1 Co", "CH3CH(CH3)NCCHN*": "N to 1 Al and 1 Co; C to 1 Al and 2 Co; C to 1 Co; N to 2 Al and 1 Co", "CH3CC*": "C to 1 Al and 2 Co; C to 1 Al and 1 Co"}, "along_the_path": {"before": {"eV_against_the_top_on_the_structures_mesh": -0.26, "parting_C2–N7_Å": 1.48, "bonded": "C to 2 Al and 2 Co; C to 1 Co (×2); N to 2 Al; C to 1 Al and 2 Co; N to 1 Al and 1 Co"}, "top": {"eV_against_the_top_on_the_structures_mesh": 0.0, "parting_C2–N7_Å": 1.79, "bonded": "C to 2 Al and 2 Co; C to 1 Co (×2); N to 2 Al and 1 Co; C to 1 Al and 2 Co; N to 1 Al and 1 Co"}, "after": {"eV_against_the_top_on_the_structures_mesh": -0.82, "parting_C2–N7_Å": 3.15, "bonded": "C to 1 Al and 2 Co (×2); C to 1 Al and 1 Co; N to 2 Al and 1 Co; C to 1 Co; N to 1 Al and 1 Co"}}, "at_the_top": {"bonds_to_the_slab_Å": {"C1–Co(s)": [1.8, 1.92], "C1–Al(s)": [2.33, 2.46], "C2–Co(s)": [1.99], "N7–Al(s)": [1.95, 1.98], "N7–Co(s)": [2.19], "C8–Co(s)": [2.09], "C10–Co(s)": [1.9, 2.02], "C10–Al(s)": [2.5], "N11–Al(s)": [1.97], "N11–Co(s)": [2.08]}, "own_bonds_Å": {"C1–C2": 1.38, "C2–C3": 1.49, "C2–N7": 1.79, "N7–C8": 1.41, "C8–C10": 1.41, "C10–N11": 1.36, "N11–C12": 1.49, "C12–C14": 1.53, "C12–C18": 1.52}, "bader_charge_e": -2.78, "bader_charges_e": {"C1": -0.8, "C2": -0.08, "C3": 0.06, "N7": -1.46, "C8": 0.27, "C10": 0.03, "N11": -1.31, "C12": 0.33, "C14": 0.02, "C18": 0.02}, "work_function_eV": {"clean": 5.01, "with_it": 4.18}, "d_band_centre_of_the_bonded_atoms_when_clean_eV": -0.72, "largest_move_of_a_slab_atom_Å": 0.21, "wavenumbers_cm-1": "410i 52 70 79 129 143 189 194 214 228 234 260 295 329 364 378 380 392 408 475 511 527 561 581 717 749 793 889 906 919 926 979 1026 1035 1064 1112 1112 1150 1224 1305 1323 1345 1347 1363 1406 1415 1423 1426 1429 1441 1450 1469 2886 2922 2930 2937 2985 2996 3004 3007 3014 3018 3053", "structure_Å": "C1 0.00 0.00 1.12; C2 0.67 1.07 1.67; C3 1.35 1.31 2.98; H4 0.62 1.47 3.78; H5 1.96 0.43 3.23; H6 2.02 2.19 2.93; N7 -0.16 2.58 1.18; C8 -0.55 3.74 1.89; H9 -1.25 3.71 2.73; C10 0.04 4.89 1.35; N11 0.01 6.24 1.57; C12 0.39 6.87 2.85; H13 0.57 7.93 2.60; C14 -0.81 6.80 3.80; H15 -1.71 7.21 3.32; H16 -1.02 5.76 4.10; H17 -0.60 7.38 4.71; C18 1.65 6.27 3.45; H19 1.92 6.79 4.38; H20 1.52 5.20 3.68; H21 2.50 6.37 2.74; Al(s) -1.28 1.56 -0.05; Al(s) 1.26 -1.81 0.02; Co(s) -1.03 -0.84 -0.10; Co(s) 1.31 0.60 -0.15; Al(s) 1.32 3.08 -0.03; Co(s) -1.12 4.09 -0.09; Al(s) -1.20 6.64 0.07; Co(s) 1.18 5.57 -0.01"}}, "notes": ["Whatever has over nine atoms other than H is in a wider cell than the rest. Each energy is taken against its own cell's clean slab."], "doubts": ["Some of these results are doubtful; see the notes after them."], "notes_on_the_results": {"doubts": ["CH3CH(CH3)NCCHN* has a moment, but r²SCAN+rVV10 would make the whole slab a magnet. So that method ran without spin, and its energy includes rev-vdW-DF2's change with spin, of -0.01 eV.", "The top had the program's warning on its electronic state: unconfirmed nonmagnetic state."]}, "run_times": ["a search for a fragment's poses with the learned potential PET-MAD (133 atoms): 1,011 s on 16 vCPUs (Intel Xeon).", "a search for a step's saddles with the learned potential PET-MAD (133 atoms): 1,818 s on 16 vCPUs (Intel Xeon).", "rev-vdW-DF2 search for a saddle and its ends in our DFT code, with the learned potential PET-MAD choosing the steps (133 atoms): 755 s on 16 vCPUs (AMD EPYC).", "rev-vdW-DF2 relaxation of a slab in our DFT code (112 atoms): 90 s on 16 vCPUs (AMD EPYC).", "rev-vdW-DF2 single point on a slab in our DFT code, with a search for lower electronic states, 3 runs (112 to 133 atoms): 39 to 3,547 s each on 16 vCPUs (AMD EPYC, Intel Xeon).", "r²SCAN+rVV10 single point on a slab in our DFT code, with a search for lower electronic states, 2 runs (112 to 133 atoms): 191 to 229 s each on 16 vCPUs (AMD EPYC).", "optB88-vdW single point on a slab in our DFT code, with a search for lower electronic states, 2 runs (112 to 133 atoms): 46 to 59 s each on 16 vCPUs (AMD EPYC).", "RPBE single point on a slab in our DFT code, with a search for lower electronic states, 2 runs (112 to 133 atoms): 37 to 95 s each on 16 vCPUs (AMD EPYC, Intel Xeon).", "searches for saddles and their ends with a learned potential, and not DFT (133 atoms): 28 s on one shared H100.", "rev-vdW-DF2 force constants of an adsorbate by finite differences in our DFT code, 4 runs (133 atoms): 717 to 1,471 s each on 16 vCPUs (AMD EPYC, Intel Xeon)."]}